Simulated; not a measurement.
{"material": "monolayer PdSe₂ on Sb(01-12)", "family": "contacts to monolayer semiconductors", "design": {"channel": "PdSe2", "contact": "Sb", "face": "(01-12)"}, "system": "monolayer PdSe₂ on Sb(01-12)", "channel": "PdSe₂", "contact": "Sb", "contact_structure": "arsenic type", "contact_face": "(01-12)", "method": "One unstrained sheet on a slab of the contact, relaxed in r²SCAN+rVV10 by our DFT code, with 0.1 eV of Gaussian smearing, from a structure that the learned potential PET-MAD had chosen and relaxed. The free sheet's HSE06 band edges, with spin–orbit shifts from r²SCAN in VASP, are placed by the electrostatic potential at the sheet's innermost atoms. The values are the cells' weighted mean.", "check_against_measurements": {"summary": "Against published spectra of 18 monolayers on clean conductors (such as those of Bruix et al.), hole barriers were 0.20 eV off (root mean square, and 0.64 at worst), and the change from one channel to another 0.13 eV off, while three monolayer transistors' electron barriers (Xing et al. and Liu et al.) were 0.16 to 0.63 eV under the calculated ones. The change from one contact to another is much less sure: in those spectra it was 0.23 eV off, no better than predicting no change (0.20), and in devices, mostly of thicker flakes that were calculated as one sheet, it was 0.34 eV off against 0.42, a gain that rests on one laboratory's series, with only 5 of 14 large calculated changes measured at half their size or more. One more measured contact gave no result, as its relaxation didn't settle. A later comparison, with one spectrum each of MoSSe, WSSe, PtTe₂, phosphorene, arsenene and PbI₂ (such as that of Sakano et al.), was worse: their hole barriers were 0.38 eV off (0.73 for phosphorene), and a change of channel 0.41 eV, against 0.73 for predicting none. Beyond those, only the dichalcogenides of Mo and W, PtSe₂, InSe and GaSe were compared. The other properties, the metallic compounds and most of the other contacts weren't.", "properties": {"electron barrier": {"bar": "missed, with an error of 0.23 eV in a change of contact in spectra, against 0.20 for predicting no change, though it met the bar in devices and, over all the spectra, for a change of channel", "least_change_taken_as_resolved": "0.45 eV"}, "hole barrier": {"bar": "missed, with an error of 0.23 eV in a change of contact in spectra, against 0.20 for predicting no change, though it met the bar in devices and, over all the spectra, for a change of channel", "least_change_taken_as_resolved": "0.45 eV"}}, "failed": {"a barrier's change between two contacts, against spectra": "an error in a change of 0.23 eV, against a bar of 0.40 and 0.20 for predicting no change, though it beat that against devices"}}, "limits": "This is an ideal, clean and static contact to an undoped sheet, unlike a metal that is evaporated straight onto one. The free sheet's edges are moved rigidly, which leaves out the contact's screening of the gap and the mixing of their states. Barriers read from transistors can be far lower. Only pure Fe, Co and Ni have spin, and no charge density wave is looked for, though a contact's free top layer can relax into one. The sheet can shift one thin slab's work function by up to about 0.3 eV.", "definitions": "The electron barrier is the sheet's conduction edge less the Fermi level, and the hole barrier the Fermi level less its valence edge. The spacing is between the two facing planes of atoms. The work of separation parts the two without letting either relax.", "free_sheet": {"structure": "pentagonal", "lattice_A": [5.642, 5.847], "ionisation_energy_eV": 5.971, "electron_affinity_eV": 3.726}, "values": {"electron_barrier_eV": 0.752, "hole_barrier_eV": 1.493, "work_function_of_slab_underside_eV": 4.251, "vacuum_level_change_on_adding_sheet_eV": 0.275, "rigid_work_of_separation_J_per_m2": 0.358, "spacing_between_outer_planes_A": 3.165}, "cells": [{"contact_thickness": "8 planes", "contact_strains": [0.0301, -0.0203], "area_A2": 197.9, "weight": 0.5, "values": {"electron_barrier_eV": 0.715, "hole_barrier_eV": 1.53, "work_function_of_slab_underside_eV": 4.223, "vacuum_level_change_on_adding_sheet_eV": 0.268, "rigid_work_of_separation_J_per_m2": 0.356, "spacing_between_outer_planes_A": 3.179}, "largest_force_eV_per_A": 0.014, "structure_from_learned_potential": {"cell_A": [[11.283, 5.847, 0.0], [-11.283, 11.693, 0.0], [0.0, 0.0, 27.959]], "symbols": ["Se", "Se", "Pd", "Pd", "Se", "Se", "Se", "Se", "Pd", "Pd", "Se", "Se", "Se", "Se", "Pd", "Pd", "Se", "Se", "Se", "Se", "Pd", "Pd", "Se", "Se", "Se", "Se", "Pd", "Pd", "Se", "Se", "Se", "Se", "Pd", "Pd", "Se", "Se", "Sb", "Sb", "Sb", "Sb", "Sb", "Sb", "Sb", "Sb", "Sb", "Sb", "Sb", "Sb", "Sb", "Sb", "Sb", "Sb", "Sb", "Sb", "Sb", "Sb", "Sb", "Sb", "Sb", "Sb", "Sb", "Sb", "Sb", "Sb", "Sb", "Sb", "Sb", "Sb", "Sb", "Sb", "Sb", "Sb", "Sb", "Sb", "Sb", "Sb", "Sb", "Sb", "Sb", "Sb", "Sb", "Sb", "Sb", "Sb", "Sb", "Sb", "Sb", "Sb", "Sb", "Sb", "Sb", "Sb", "Sb", "Sb", "Sb", "Sb", "Sb", "Sb", "Sb", "Sb", "Sb", "Sb", "Sb", "Sb", "Sb", "Sb", "Sb", "Sb", "Sb", "Sb", "Sb", "Sb", "Sb", "Sb", "Sb", "Sb"], "positions_A": [[-6.334, 12.329, 20.959], [-4.706, 15.263, 20.952], [-4.132, 13.026, 20.147], [-1.293, 15.952, 20.083], [-3.546, 16.613, 19.381], [-1.93, 13.717, 19.354], [-6.341, 18.188, 20.904], [-4.722, 21.097, 20.897], [-4.125, 18.866, 20.112], [-1.271, 21.79, 20.076], [-3.508, 22.46, 19.366], [-1.886, 19.532, 19.382], [-0.668, 6.495, 20.816], [0.928, 9.407, 20.777], [1.543, 7.174, 20.0], [4.364, 10.087, 20.05], [2.155, 10.788, 19.293], [3.797, 7.83, 19.297], [-0.681, 12.328, 20.813], [0.932, 15.254, 20.827], [1.53, 13.029, 20.028], [4.355, 15.952, 20.126], [2.144, 16.647, 19.342], [3.771, 13.718, 19.344], [-0.681, 18.173, 20.904], [0.941, 21.12, 20.874], [1.528, 18.875, 20.111], [4.371, 21.789, 20.125], [2.162, 22.455, 19.336], [3.773, 19.535, 19.411], [4.946, 12.319, 20.859], [6.572, 15.244, 20.911], [7.165, 13.022, 20.088], [9.985, 15.95, 20.026], [7.727, 16.629, 19.365], [9.377, 13.697, 19.306], [0.176, -0.044, 16.16], [5.813, 2.868, 16.164], [1.305, 4.019, 16.157], [-3.213, 5.201, 16.146], [6.947, 6.956, 16.174], [2.404, 8.128, 16.161], [-2.08, 9.299, 16.148], [-6.598, 10.464, 16.179], [3.556, 12.223, 16.145], [-0.944, 13.386, 16.16], [-3.413, 11.861, 16.146], [2.214, 14.786, 16.157], [-2.278, 15.958, 16.152], [4.478, 5.433, 16.172], [-7.934, 13.038, 16.153], [-1.182, 2.514, 16.149], [5.609, 9.521, 16.164], [1.077, 10.696, 16.152], [-0.044, 6.58, 16.163], [-4.55, 7.77, 16.171], [-2.622, 16.027, 13.289], [-8.264, 13.103, 13.289], [-1.494, 2.58, 13.289], [5.276, 9.595, 13.289], [4.147, 5.503, 13.289], [-0.366, 6.672, 13.289], [-4.879, 7.842, 13.289], [1.891, 14.857, 13.289], [0.762, 10.765, 13.289], [-3.751, 11.934, 13.289], [-6.257, 10.391, 13.282], [-0.615, 13.314, 13.282], [-5.128, 14.483, 13.282], [1.642, 3.96, 13.282], [-10.77, 11.56, 13.282], [7.283, 6.883, 13.282], [2.77, 8.052, 13.282], [-1.743, 9.222, 13.282], [-2.872, 5.129, 13.282], [3.898, 12.145, 13.282], [-5.245, 14.514, 9.865], [-10.886, 11.59, 9.865], [7.166, 6.913, 9.865], [2.653, 8.082, 9.865], [1.525, 3.99, 9.865], [-2.988, 5.159, 9.865], [3.782, 12.175, 9.865], [-0.732, 13.344, 9.865], [-1.86, 9.252, 9.865], [-6.373, 10.421, 9.865], [2.404, 14.724, 9.863], [-3.238, 11.801, 9.863], [-7.751, 12.97, 9.863], [-0.981, 2.447, 9.863], [-2.109, 15.894, 9.863], [4.661, 5.37, 9.863], [0.147, 6.539, 9.863], [-4.366, 7.708, 9.863], [5.789, 9.462, 9.863], [1.276, 10.632, 9.863], [-7.867, 13.001, 7.016], [-2.226, 15.924, 7.016], [4.544, 5.4, 7.016], [0.031, 6.569, 7.016], [-1.098, 2.477, 7.016], [5.672, 9.493, 7.016], [1.159, 10.662, 7.016], [-3.354, 11.831, 7.016], [-4.482, 7.739, 7.016], [2.287, 14.755, 7.016], [-0.218, 13.211, 7.0], [-5.86, 10.288, 7.0], [-10.373, 11.457, 7.0], [7.68, 6.78, 7.0], [-4.732, 14.381, 7.0], [2.038, 3.857, 7.0], [-2.475, 5.026, 7.0], [4.295, 12.042, 7.0], [3.166, 7.949, 7.0], [-1.347, 9.119, 7.0]]}, "structure_after_dft": {"cell_A": [[11.283, 5.847, 0.0], [-11.283, 11.693, 0.0], [0.0, 0.0, 27.959]], "symbols": ["Se", "Se", "Pd", "Pd", "Se", "Se", "Se", "Se", "Pd", "Pd", "Se", "Se", "Se", "Se", "Pd", "Pd", "Se", "Se", "Se", "Se", "Pd", "Pd", "Se", "Se", "Se", "Se", "Pd", "Pd", "Se", "Se", "Se", "Se", "Pd", "Pd", "Se", "Se", "Sb", "Sb", "Sb", "Sb", "Sb", "Sb", "Sb", "Sb", "Sb", "Sb", "Sb", "Sb", "Sb", "Sb", "Sb", "Sb", "Sb", "Sb", "Sb", "Sb", "Sb", "Sb", "Sb", "Sb", "Sb", "Sb", "Sb", "Sb", "Sb", "Sb", "Sb", "Sb", "Sb", "Sb", "Sb", "Sb", "Sb", "Sb", "Sb", "Sb", "Sb", "Sb", "Sb", "Sb", "Sb", "Sb", "Sb", "Sb", "Sb", "Sb", "Sb", "Sb", "Sb", "Sb", "Sb", "Sb", "Sb", "Sb", "Sb", "Sb", "Sb", "Sb", "Sb", "Sb", "Sb", "Sb", "Sb", "Sb", "Sb", "Sb", "Sb", "Sb", "Sb", "Sb", "Sb", "Sb", "Sb", "Sb", "Sb", "Sb"], "positions_A": [[-6.31, 12.299, 20.975], [-4.704, 15.234, 20.994], [-4.126, 13.019, 20.152], [-1.284, 15.951, 20.086], [-3.543, 16.624, 19.421], [-1.932, 13.731, 19.356], [-6.334, 18.187, 20.935], [-4.737, 21.089, 20.917], [-4.125, 18.866, 20.145], [-1.269, 21.786, 20.065], [-3.51, 22.442, 19.337], [-1.897, 19.533, 19.401], [-0.662, 6.484, 20.791], [0.918, 9.393, 20.736], [1.542, 7.17, 19.98], [4.378, 10.085, 20.009], [2.173, 10.798, 19.248], [3.797, 7.826, 19.275], [-0.652, 12.296, 20.775], [0.933, 15.233, 20.808], [1.544, 13.028, 19.986], [4.374, 15.952, 20.101], [2.164, 16.663, 19.335], [3.782, 13.738, 19.297], [-0.659, 18.152, 20.91], [0.929, 21.106, 20.875], [1.538, 18.873, 20.121], [4.386, 21.792, 20.18], [2.195, 22.46, 19.356], [3.785, 19.552, 19.448], [4.973, 12.304, 20.813], [6.575, 15.206, 20.882], [7.171, 13.014, 20.008], [9.993, 15.943, 19.954], [7.724, 16.638, 19.334], [9.39, 13.698, 19.228], [0.157, -0.046, 16.175], [5.802, 2.882, 16.174], [1.277, 4.028, 16.141], [-3.229, 5.214, 16.13], [6.916, 6.964, 16.192], [2.389, 8.132, 16.159], [-2.1, 9.301, 16.14], [-6.601, 10.467, 16.193], [3.524, 12.218, 16.132], [-0.944, 13.403, 16.134], [-3.372, 11.867, 16.11], [2.255, 14.788, 16.137], [-2.248, 15.96, 16.122], [4.5, 5.428, 16.162], [-7.894, 13.023, 16.124], [-1.147, 2.502, 16.113], [5.631, 9.516, 16.144], [1.09, 10.682, 16.112], [-0.015, 6.586, 16.15], [-4.526, 7.769, 16.169], [-2.622, 16.027, 13.236], [-8.264, 13.103, 13.236], [-1.494, 2.58, 13.236], [5.276, 9.595, 13.236], [4.147, 5.503, 13.236], [-0.366, 6.672, 13.236], [-4.879, 7.842, 13.236], [1.891, 14.857, 13.236], [0.762, 10.765, 13.236], [-3.751, 11.934, 13.236], [-6.257, 10.391, 13.235], [-0.615, 13.314, 13.235], [-5.128, 14.483, 13.235], [1.642, 3.96, 13.235], [-10.77, 11.56, 13.235], [7.283, 6.883, 13.235], [2.77, 8.052, 13.235], [-1.743, 9.222, 13.235], [-2.872, 5.129, 13.235], [3.898, 12.145, 13.235], [-5.245, 14.514, 9.956], [-10.886, 11.59, 9.956], [7.166, 6.913, 9.956], [2.653, 8.082, 9.956], [1.525, 3.99, 9.956], [-2.988, 5.159, 9.956], [3.782, 12.175, 9.956], [-0.732, 13.344, 9.956], [-1.86, 9.252, 9.956], [-6.373, 10.421, 9.956], [2.404, 14.724, 9.939], [-3.238, 11.801, 9.939], [-7.751, 12.97, 9.939], [-0.981, 2.447, 9.939], [-2.109, 15.894, 9.939], [4.661, 5.37, 9.939], [0.147, 6.539, 9.939], [-4.366, 7.708, 9.939], [5.789, 9.462, 9.939], [1.276, 10.632, 9.939], [-7.867, 13.001, 7.052], [-2.226, 15.924, 7.052], [4.544, 5.4, 7.052], [0.031, 6.569, 7.052], [-1.098, 2.477, 7.052], [5.672, 9.493, 7.052], [1.159, 10.662, 7.052], [-3.354, 11.831, 7.052], [-4.482, 7.739, 7.052], [2.287, 14.755, 7.052], [-0.218, 13.211, 7.042], [-5.86, 10.288, 7.042], [-10.373, 11.457, 7.042], [7.68, 6.78, 7.042], [-4.732, 14.381, 7.042], [2.038, 3.857, 7.042], [-2.475, 5.026, 7.042], [4.295, 12.042, 7.042], [3.166, 7.949, 7.042], [-1.347, 9.119, 7.042]]}}, {"contact_thickness": "10 planes", "contact_strains": [0.0301, -0.0203], "area_A2": 197.9, "weight": 0.5, "values": {"electron_barrier_eV": 0.79, "hole_barrier_eV": 1.455, "work_function_of_slab_underside_eV": 4.279, "vacuum_level_change_on_adding_sheet_eV": 0.282, "rigid_work_of_separation_J_per_m2": 0.36, "spacing_between_outer_planes_A": 3.151}, "largest_force_eV_per_A": 0.028, "structure_from_learned_potential": {"cell_A": [[11.283, 5.847, 0.0], [-11.283, 11.693, 0.0], [0.0, 0.0, 30.929]], "symbols": ["Se", "Se", "Pd", "Pd", "Se", "Se", "Se", "Se", "Pd", "Pd", "Se", "Se", "Se", "Se", "Pd", "Pd", "Se", "Se", "Se", "Se", "Pd", "Pd", "Se", "Se", "Se", "Se", "Pd", "Pd", "Se", "Se", "Se", "Se", "Pd", "Pd", "Se", "Se", "Sb", "Sb", "Sb", "Sb", "Sb", "Sb", "Sb", "Sb", "Sb", "Sb", "Sb", "Sb", "Sb", "Sb", "Sb", "Sb", "Sb", "Sb", "Sb", "Sb", "Sb", "Sb", "Sb", "Sb", "Sb", "Sb", "Sb", "Sb", "Sb", "Sb", "Sb", "Sb", "Sb", "Sb", "Sb", "Sb", "Sb", "Sb", "Sb", "Sb", "Sb", "Sb", "Sb", "Sb", "Sb", "Sb", "Sb", "Sb", "Sb", "Sb", "Sb", "Sb", "Sb", "Sb", "Sb", "Sb", "Sb", "Sb", "Sb", "Sb", "Sb", "Sb", "Sb", "Sb", "Sb", "Sb", "Sb", "Sb", "Sb", "Sb", "Sb", "Sb", "Sb", "Sb", "Sb", "Sb", "Sb", "Sb", "Sb", "Sb", "Sb", "Sb", "Sb", "Sb", "Sb", "Sb", "Sb", "Sb", "Sb", "Sb", "Sb", "Sb", "Sb", "Sb", "Sb", "Sb", "Sb", "Sb", "Sb", "Sb"], "positions_A": [[-5.191, 22.371, 23.862], [-3.596, 25.271, 23.813], [-2.982, 23.044, 23.041], [-0.12, 25.976, 23.103], [-2.329, 26.663, 22.34], [-0.722, 23.722, 22.379], [-5.198, 28.186, 23.809], [-3.586, 31.116, 23.886], [-2.978, 28.906, 23.051], [-0.151, 31.825, 23.05], [-2.399, 32.503, 22.359], [-0.744, 29.575, 22.312], [0.459, 16.507, 23.85], [2.081, 19.437, 23.856], [2.662, 17.211, 23.041], [5.489, 20.132, 23.072], [3.256, 20.827, 22.335], [4.89, 17.893, 22.308], [0.448, 22.351, 23.929], [2.082, 25.297, 23.918], [2.656, 23.053, 23.135], [5.506, 25.972, 23.102], [3.279, 26.631, 22.352], [4.884, 23.719, 22.404], [0.465, 28.219, 23.866], [2.072, 31.128, 23.811], [2.668, 28.894, 23.022], [5.494, 31.807, 22.98], [3.262, 32.51, 22.286], [4.904, 29.543, 22.26], [6.09, 22.349, 23.917], [7.712, 25.287, 23.926], [8.293, 23.053, 23.117], [11.14, 25.977, 23.098], [8.896, 26.627, 22.358], [10.515, 23.74, 22.366], [0.146, -0.052, 19.268], [5.791, 2.866, 19.296], [1.299, 4.049, 19.253], [-3.236, 5.217, 19.292], [6.951, 6.969, 19.253], [2.415, 8.124, 19.263], [-2.121, 9.293, 19.232], [-6.608, 10.48, 19.228], [3.512, 12.218, 19.25], [-0.968, 13.391, 19.231], [-3.414, 11.867, 19.234], [2.226, 14.785, 19.207], [-2.288, 15.941, 19.185], [4.511, 5.439, 19.203], [-7.935, 13.031, 19.196], [-1.137, 2.528, 19.196], [5.631, 9.515, 19.236], [1.089, 10.673, 19.214], [-0.031, 6.599, 19.209], [-4.557, 7.759, 19.21], [-2.622, 16.027, 16.262], [-8.264, 13.103, 16.262], [-1.494, 2.58, 16.262], [5.276, 9.595, 16.262], [4.147, 5.503, 16.262], [-0.366, 6.672, 16.262], [-4.879, 7.842, 16.262], [1.891, 14.857, 16.262], [0.762, 10.765, 16.262], [-3.751, 11.934, 16.262], [-6.257, 10.391, 16.271], [-0.615, 13.314, 16.271], [-5.128, 14.483, 16.271], [1.642, 3.96, 16.271], [-10.77, 11.56, 16.271], [7.283, 6.883, 16.271], [2.77, 8.052, 16.271], [-1.743, 9.222, 16.271], [-2.872, 5.129, 16.271], [3.898, 12.145, 16.271], [-5.245, 14.514, 13.174], [-10.886, 11.59, 13.174], [7.166, 6.913, 13.174], [2.653, 8.082, 13.174], [1.525, 3.99, 13.174], [-2.988, 5.159, 13.174], [3.782, 12.175, 13.174], [-0.732, 13.344, 13.174], [-1.86, 9.252, 13.174], [-6.373, 10.421, 13.174], [2.404, 14.724, 13.113], [-3.238, 11.801, 13.113], [-7.751, 12.97, 13.113], [-0.981, 2.447, 13.113], [-2.109, 15.894, 13.113], [4.661, 5.37, 13.113], [0.147, 6.539, 13.113], [-4.366, 7.708, 13.113], [5.789, 9.462, 13.113], [1.276, 10.632, 13.113], [-7.867, 13.001, 9.948], [-2.226, 15.924, 9.948], [4.544, 5.4, 9.948], [0.031, 6.569, 9.948], [-1.098, 2.477, 9.948], [5.672, 9.493, 9.948], [1.159, 10.662, 9.948], [-3.354, 11.831, 9.948], [-4.482, 7.739, 9.948], [2.287, 14.755, 9.948], [-0.218, 13.211, 9.949], [-5.86, 10.288, 9.949], [-10.373, 11.457, 9.949], [7.68, 6.78, 9.949], [-4.732, 14.381, 9.949], [2.038, 3.857, 9.949], [-2.475, 5.026, 9.949], [4.295, 12.042, 9.949], [3.166, 7.949, 9.949], [-1.347, 9.119, 9.949], [-10.49, 11.488, 7.045], [-4.848, 14.411, 7.045], [1.922, 3.887, 7.045], [-2.592, 5.056, 7.045], [7.563, 6.81, 7.045], [3.05, 7.98, 7.045], [-1.463, 9.149, 7.045], [-5.977, 10.318, 7.045], [4.178, 12.072, 7.045], [-0.335, 13.242, 7.045], [-2.841, 11.698, 7.0], [2.801, 14.622, 7.0], [-1.713, 15.791, 7.0], [5.057, 5.267, 7.0], [-7.354, 12.868, 7.0], [-0.584, 2.344, 7.0], [6.186, 9.36, 7.0], [1.672, 10.529, 7.0], [0.544, 6.436, 7.0], [-3.969, 7.606, 7.0]]}, "structure_after_dft": {"cell_A": [[11.283, 5.847, 0.0], [-11.283, 11.693, 0.0], [0.0, 0.0, 30.929]], "symbols": ["Se", "Se", "Pd", "Pd", "Se", "Se", "Se", "Se", "Pd", "Pd", "Se", "Se", "Se", "Se", "Pd", "Pd", "Se", "Se", "Se", "Se", "Pd", "Pd", "Se", "Se", "Se", "Se", "Pd", "Pd", "Se", "Se", "Se", "Se", "Pd", "Pd", "Se", "Se", "Sb", "Sb", "Sb", "Sb", "Sb", "Sb", "Sb", "Sb", "Sb", "Sb", "Sb", "Sb", "Sb", "Sb", "Sb", "Sb", "Sb", "Sb", "Sb", "Sb", "Sb", "Sb", "Sb", "Sb", "Sb", "Sb", "Sb", "Sb", "Sb", "Sb", "Sb", "Sb", "Sb", "Sb", "Sb", "Sb", "Sb", "Sb", "Sb", "Sb", "Sb", "Sb", "Sb", "Sb", "Sb", "Sb", "Sb", "Sb", "Sb", "Sb", "Sb", "Sb", "Sb", "Sb", "Sb", "Sb", "Sb", "Sb", "Sb", "Sb", "Sb", "Sb", "Sb", "Sb", "Sb", "Sb", "Sb", "Sb", "Sb", "Sb", "Sb", "Sb", "Sb", "Sb", "Sb", "Sb", "Sb", "Sb", "Sb", "Sb", "Sb", "Sb", "Sb", "Sb", "Sb", "Sb", "Sb", "Sb", "Sb", "Sb", "Sb", "Sb", "Sb", "Sb", "Sb", "Sb", "Sb", "Sb", "Sb", "Sb"], "positions_A": [[-5.186, 22.359, 23.961], [-3.608, 25.256, 23.932], [-2.982, 23.041, 23.158], [-0.129, 25.962, 23.114], [-2.362, 26.628, 22.384], [-0.752, 23.714, 22.431], [-5.172, 28.166, 23.845], [-3.575, 31.077, 23.92], [-2.97, 28.886, 23.062], [-0.145, 31.808, 23.028], [-2.405, 32.501, 22.382], [-0.744, 29.565, 22.296], [0.488, 16.473, 23.832], [2.074, 19.41, 23.848], [2.682, 17.201, 23.036], [5.513, 20.122, 23.124], [3.3, 20.83, 22.364], [4.916, 17.904, 22.338], [0.48, 22.325, 23.938], [2.07, 25.272, 23.914], [2.678, 23.044, 23.147], [5.522, 25.968, 23.205], [3.325, 26.64, 22.4], [4.918, 23.732, 22.467], [0.479, 28.193, 23.861], [2.065, 31.108, 23.803], [2.682, 28.885, 23.049], [5.509, 31.798, 23.031], [3.297, 32.51, 22.29], [4.925, 29.536, 22.314], [6.111, 22.319, 23.982], [7.718, 25.255, 24.011], [8.298, 23.039, 23.174], [11.14, 25.969, 23.121], [8.884, 26.641, 22.445], [10.5, 23.744, 22.395], [0.168, -0.047, 19.209], [5.8, 2.871, 19.261], [1.275, 4.046, 19.241], [-3.258, 5.217, 19.262], [6.92, 6.975, 19.245], [2.39, 8.12, 19.21], [-2.115, 9.304, 19.199], [-6.64, 10.46, 19.198], [3.502, 12.228, 19.22], [-0.988, 13.398, 19.204], [-3.408, 11.859, 19.192], [2.209, 14.775, 19.145], [-2.26, 15.96, 19.142], [4.51, 5.422, 19.153], [-7.906, 13.028, 19.166], [-1.129, 2.51, 19.144], [5.619, 9.518, 19.194], [1.1, 10.676, 19.181], [-0.029, 6.59, 19.143], [-4.537, 7.763, 19.179], [-2.622, 16.027, 16.25], [-8.264, 13.103, 16.25], [-1.494, 2.58, 16.25], [5.276, 9.595, 16.25], [4.147, 5.503, 16.25], [-0.366, 6.672, 16.25], [-4.879, 7.842, 16.25], [1.891, 14.857, 16.25], [0.762, 10.765, 16.25], [-3.751, 11.934, 16.25], [-6.257, 10.391, 16.271], [-0.615, 13.314, 16.271], [-5.128, 14.483, 16.271], [1.642, 3.96, 16.271], [-10.77, 11.56, 16.271], [7.283, 6.883, 16.271], [2.77, 8.052, 16.271], [-1.743, 9.222, 16.271], [-2.872, 5.129, 16.271], [3.898, 12.145, 16.271], [-5.245, 14.514, 13.152], [-10.886, 11.59, 13.152], [7.166, 6.913, 13.152], [2.653, 8.082, 13.152], [1.525, 3.99, 13.152], [-2.988, 5.159, 13.152], [3.782, 12.175, 13.152], [-0.732, 13.344, 13.152], [-1.86, 9.252, 13.152], [-6.373, 10.421, 13.152], [2.404, 14.724, 13.064], [-3.238, 11.801, 13.064], [-7.751, 12.97, 13.064], [-0.981, 2.447, 13.064], [-2.109, 15.894, 13.064], [4.661, 5.37, 13.064], [0.147, 6.539, 13.064], [-4.366, 7.708, 13.064], [5.789, 9.462, 13.064], [1.276, 10.632, 13.064], [-7.867, 13.001, 9.941], [-2.226, 15.924, 9.941], [4.544, 5.4, 9.941], [0.031, 6.569, 9.941], [-1.098, 2.477, 9.941], [5.672, 9.493, 9.941], [1.159, 10.662, 9.941], [-3.354, 11.831, 9.941], [-4.482, 7.739, 9.941], [2.287, 14.755, 9.941], [-0.218, 13.211, 9.963], [-5.86, 10.288, 9.963], [-10.373, 11.457, 9.963], [7.68, 6.78, 9.963], [-4.732, 14.381, 9.963], [2.038, 3.857, 9.963], [-2.475, 5.026, 9.963], [4.295, 12.042, 9.963], [3.166, 7.949, 9.963], [-1.347, 9.119, 9.963], [-10.49, 11.488, 7.068], [-4.848, 14.411, 7.068], [1.922, 3.887, 7.068], [-2.592, 5.056, 7.068], [7.563, 6.81, 7.068], [3.05, 7.98, 7.068], [-1.463, 9.149, 7.068], [-5.977, 10.318, 7.068], [4.178, 12.072, 7.068], [-0.335, 13.242, 7.068], [-2.841, 11.698, 6.996], [2.801, 14.622, 6.996], [-1.713, 15.791, 6.996], [5.057, 5.267, 6.996], [-7.354, 12.868, 6.996], [-0.584, 2.344, 6.996], [6.186, 9.36, 6.996], [1.672, 10.529, 6.996], [0.544, 6.436, 6.996], [-3.969, 7.606, 6.996]]}}], "run_times": ["starting structure from the learned potential PET-MAD, 2 runs (116 to 136 atoms): 74 to 94 s each on 16 vCPUs (AMD EPYC).", "r²SCAN+rVV10 relaxation in our DFT code, 2 runs (116 to 136 atoms): 1,175 to 1,201 s each on 60 vCPUs (Intel Xeon).", "r²SCAN+rVV10 single point in our DFT code, 2 runs (116 to 136 atoms): 314 to 614 s each on 60 vCPUs (AMD EPYC, Intel Xeon).", "r²SCAN+rVV10 single points on the whole and its two parts in our DFT code, 2 runs (116 to 136 atoms): 442 to 860 s each on 60 vCPUs (AMD EPYC, Intel Xeon)."]}